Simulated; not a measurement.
{"formula": "MnGaO3", "space_group": "Cmcm", "property": "band gap and magnetic moments under pressure", "method": {"name": "r²SCAN+U (U = 1.7 eV on Mn), from cells of slightly less and more volume with the shape and atoms relaxed, at 0 K", "program": "dft", "known_error": "In our tests of r²SCAN on nine mostly stiff crystals without moments, the gap's dE/d ln V was on average 1.0 eV from the measured one and its dE/dP 7 meV per GPa, though a soft crystal's error per GPa can be many times that, and those tests say nothing of a magnet's slopes."}, "notes": ["The remaining notes are on the crystal's structure and ground state.", "In our tests on oxides, the gap in r²SCAN with a U missed measured ones by 0.5 eV on average, and was about as often too wide as too narrow.", "r²SCAN+U can choose the wrong magnetic order, or give one to a crystal that really has none.", "With a U, an order of the d orbitals can distort a crystal far more than it really does."], "caution": "Some of these results are doubtful; see the notes after them.", "structure": {"cell": {"a": 3.017, "b": 5.866, "c": 11.868}, "sites": [["Mn", "4a", 0, 0, 0], ["Ga", "4c", 0, 0.3771, 0.25], ["O", "4c", 0, 0.0584, 0.25], ["O", "8f", 0, 0.3657, 0.0826]], "relaxed_in": "r²SCAN+U (U = 1.7 eV on Mn)", "starting_structure": "a calculated one from the Alexandria database"}, "values": {"gap_slope_with_pressure_meV_per_GPa": -4.9, "gap_slope_with_log_volume_eV": 0.9, "least_direct_gap_slope_with_log_volume_eV": 0.9, "log_moment_slope_with_log_volume": 0.24, "hydrostatic_bulk_modulus_GPa": 184}, "ground_state": {"method": "r²SCAN+U", "program": "dft", "energy_above_hull_meV_per_atom": 47, "band_gap_eV": 1.58, "magnetic_order": "antiferromagnetic"}, "notes_on_the_results": {"notes": ["With 2% less and more volume (steps of 0.02 in ln V), and the shape and atoms relaxed, in the same magnetic order, the pressure changes by +3.86 and −3.48 GPa, which is a bulk modulus of 184 GPa. Each 1% of volume changes a by 0.23%, b by 0.37% and c by 0.40%.", "The r²SCAN+U gap changes by −19 meV when squeezed and by +17 meV when stretched, so dE/d ln V is 0.90 eV and dE/dP is −4.9 meV per GPa.", "The gap stays direct, so the least direct gap has nearly the same slope.", "The integral of the spin density's size, which is 0.84 μB per atom, changes by −0.48% when squeezed and by +0.48% when stretched, so d ln m/d ln V is 0.24.", "A slope of under 1 eV in the volume is within the method's error, so even its sign is unsure.", "The remaining notes are on the crystal's structure and ground state.", "The crystal's relaxation began in space group P6_3/mmc with 10 atoms in the primitive cell, and didn't keep that symmetry.", "Against the structure on which the magnetic orders were first compared, the lowest one's relaxation strains the crystal by up to 6.2% and shifts atoms by up to 0.32 Å."]}, "run_times": {"this_property": ["r²SCAN+U relaxation in a fixed cell, 6 runs (40 atoms, 100 k-points, spin-polarised): from 49 s (2 steps) to 96 s (4 steps) on 16 vCPUs (Intel Xeon), summing to 7.3 min.", "r²SCAN+U single point with band energies, 3 runs (40 atoms, 100 k-points, bands at 29 k-points, spin-polarised): 55 to 80 s each on 16 vCPUs (Intel Xeon), summing to 3.4 min.", "Together these used 2.8 vCPU-hours."]}}